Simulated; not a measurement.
{"formula": "Sr4Sn3O10", "space_group": "I4/mmm", "property": "quasiparticle band gap", "method": {"name": "G₀W₀ from r²SCAN, without phonons or spin–orbit coupling, but for the values that name the coupling", "program": "dft", "known_error": "In our tests on 25 oxides such as SnO₂, CaO and LaAlO₃, G₀W₀ from r²SCAN missed 12 measured band gaps by 0.4 eV on average, either way, and lay 0.3 above 13 edges of absorption."}, "notes": ["For the gap with spin–orbit coupling, each band edge is moved as the coupling moves it in r²SCAN.", "Excitons absorb light below this gap: by some tens of meV in a covalent semiconductor, by up to several tenths of an eV in an oxide, and by 1 to 4 eV where molecular ions or separate groups, such as NO₂⁻ or VO₄³⁻, hold them.", "The DFT code gives the quasiparticle levels, and our own scripts extrapolate them in plane waves and k-points and interpolate them onto a denser mesh of k-points.", "Coordinates of k are in the reciprocal axes of the conventional cell."], "values": {"band_gap_eV": 4.23, "gap_type": "indirect", "valence_top_at": "zone-boundary point k = (0.5, 0.5, 0)", "conduction_bottom_at": "Γ", "least_direct_gap_eV": 4.76, "least_direct_gap_at": "Γ", "numerical_error_eV": 0.07, "quasiparticle_weight_at_valence_top": 0.78, "quasiparticle_weight_at_conduction_bottom": 0.84, "gap_between_the_same_states_in_r²SCAN_eV": 2.67, "gap_between_the_same_states_with_bare_exchange_eV": 12.0, "band_gap_with_spin_orbit_eV": 4.23, "least_direct_gap_with_spin_orbit_eV": 4.75}, "structure": {"cell": {"a": 4.063, "c": 28.78}, "sites": [["Sr", "4e", 0, 0, 0.2963], ["Sr", "4e", 0, 0, 0.4304], ["Sn", "2a", 0, 0, 0], ["Sn", "4e", 0, 0, 0.1416], ["O", "4c", 0, 0.5, 0], ["O", "4e", 0, 0, 0.0706], ["O", "4e", 0, 0, 0.2126], ["O", "8g", 0, 0.5, 0.14]], "relaxed_in": "r²SCAN", "starting_structure": "a calculated one from the Open Quantum Materials Database"}, "ground_state": {"method": "r²SCAN", "program": "dft", "energy_above_hull_meV_per_atom": 20, "band_gap_eV": 2.67, "band_gap_with_spin_orbit_eV": 2.67, "magnetic_order": "none"}, "notes_on_the_results": {"notes": ["On 25 k-points, with the screening and the empty bands cut off at 100 eV, G₀W₀'s gap is an unconverged 3.99 eV. Extrapolating the mesh, from 9 and 25 points, changes that by −0.03 eV. Extrapolating the basis, by runs with harder PAW files and cutoffs of up to 260 eV on a coarser mesh, and by a remainder that is fitted to higher cutoffs in small cells, changes it by +0.27 eV. An edge lies between the mesh's points, where the correction is interpolated. The numerical error is about ±0.07 eV, mostly from the basis.", "Spin–orbit coupling changes r²SCAN's gap by under 0.02 eV."]}, "run_times": {"this_property": ["G₀W₀@r²SCAN quasiparticle energies with their ground state, 3 runs (17 atoms, 610 bands, 100 eV screening cutoff): from 20 s (9 k-points) to 41 s (25 k-points) on 4 vCPUs (AMD EPYC), summing to 1.7 min.", "G₀W₀@r²SCAN quasiparticle energies with their ground state, 2 runs (17 atoms, 16 k-points): 24 s (663 bands, 105 eV screening cutoff) and 50 s (1,226 bands, 165 eV screening cutoff) on 16 vCPUs (AMD EPYC).", "G₀W₀@r²SCAN quasiparticle energies with their ground state (17 atoms, 16 k-points, 2,344 bands, 260 eV screening cutoff): 2.7 min on 60 vCPUs (Intel Xeon).", "r²SCAN single point with band energies (17 atoms, 49 k-points, bands at 4 k-points): 9 s on 4 vCPUs (AMD EPYC).", "r²SCAN+SOC single point with band energies (17 atoms, 49 k-points, with a search for the band edges over many further k-points): 24 s on 16 vCPUs (AMD EPYC).", "Together these used 3.2 vCPU-hours."]}}